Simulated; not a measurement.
{"fragment": "CH", "formula": "CH", "covered_by": "CHC*, 3 in the cell, or 3.0 a nm²", "face": "Rh(111)", "about": "Part of a network of reactions for the thermal atomic layer deposition of Rh on itself. The slab was cut from the crystal at rev-vdW-DF2's lattice (a = 3.811 Å), and is 6.6 Å thick, with its lowest 50% of atoms held. In rev-vdW-DF2's tests of this slab with Cl, CO and an adatom, a finer k-mesh than the energies' moved an energy of adsorption by up to 0.01 eV (0.6%), a wider cell (where the site was the same) by 0.04 eV (2.1%), and more held layers by 0.06 eV (3.0%), where the percentages are of those energies' mean size. The clean slab has no moment in rev-vdW-DF2, but r²SCAN+rVV10 has a magnetic state that is 3 meV an atom lower, which isn't used.", "method": "Plane-wave PAW DFT in our DFT code. rev-vdW-DF2 made the structures and vibrations, from starts that learned potentials proposed, and r²SCAN+rVV10, optB88-vdW and RPBE are single points on those structures. optB88-vdW is close kin to rev-vdW-DF2, so their agreement shows little. RPBE has no dispersion, so it binds large fragments too weakly, to the slab and to each other. A star marks what is adsorbed. Energies are electronic, with no zero-point energy unless they say so. PET-MAD ran with D3 dispersion. The slab is Rh64, with its lowest 32 atoms held, in a cell of 1.01 nm² by 22.5 Å, with a dipole correction. Its k-mesh is 2×2 shifted for structures and 3×3 shifted for energies, which are extrapolated from a Gaussian smearing of 0.2 eV. Each energy had a search for lower electronic states. rev-vdW-DF2's also tested for a magnet, and the other methods have spin only where it found one. In a bond or a structure the slab's atoms are marked (s) and the layer's (l), and z is from the slab's highest atom under the layer alone. Atoms count as bonded within 1.22 times the sum of their covalent radii plus 0.1 Å, and hollows of different stacking aren't told apart. Wavenumbers are with the slab held still, so by the reduced mass the stretch of a bond to one of its atoms is too low, by up to about half where that atom is much the lighter. The layer is held still too, so the stretch of a heavy atom's bond to one of its light atoms can be several times too low. The layer's copies are spectators, and whatever the equation names is added to them. Every structure has that same count, which stay whole on the slab but are arranged anew, and its energy is taken against the layer alone, as its own search arranged it, which needn't be the lowest way. What is added can squeeze the spectators into the rest of a small cell, which can cost more than on a wide face at this coverage. Only a metal atom that is added, bare or in a complex, may bond to spectators, and not if one of its ligands is their like. Any other bond to one counts as another species, and so as another step. Whether such a layer would form, or last at a process's temperature, isn't tested here.", "the_layer_alone_in_rev-vdW-DF2": {"copies_by_their_bonds": {"C to 3 Rh (×2)": 3}}, "known_errors": ["Against 9 binding energies of H, O and small molecules on Ru, Rh and Ir, derived from measurements, the mean absolute error was 0.33 eV (29% of the mean size) in rev-vdW-DF2, 0.49 (43%) in r²SCAN+rVV10, 0.33 (29%) in optB88-vdW and 0.29 (25%) in RPBE. In rev-vdW-DF2, all of them were too strong. RPBE's error is mostly that of NH₃ and two alkanes, which it binds too weakly or not at all. In rev-vdW-DF2, 7 differences between them of over 0.2 eV (0.61 on average) were 25% off, and 100% had the right sign. So rev-vdW-DF2 missed our pass mark (0.2 eV and 25%, with differences under 50% off and 85% right in sign). Trends between faces are barely tested. No measured case had a halogen, a precursor or a large ligand, or was on Mo or a compound.", "That check is of clean faces. Among spectators only two values were checked, water's binding among O on Ru and CO's barrier to burning among O on Rh (with 0.44 of a layer, against the measured 0.5), and the mean absolute error was 0.18 eV (20% of the mean size) in rev-vdW-DF2, 0.33 (37%) in r²SCAN+rVV10, 0.18 (21%) in optB88-vdW and 0.27 (30%) in RPBE. These are too few for a pass.", "A lower arrangement may exist. A fragment that is no step's reactant has seldom had such a start.", "Of 161 random states and tops on covered faces, a search twice as long from another seed found one lower by over 0.1 eV for 29 (18%), by 1.12 eV at most, and only a higher one for 25. It found one for 1 of the 2 that had none.", "In 14 random cases with no spin in the narrower cells, VASP's r²SCAN+rVV10 gave the saddles' heights over their two ends within 0.008 eV of this program's on average (1.0% of their mean size), and 0.04 eV at worst."], "search": "The learned potential PET-MAD relaxed 56 starts, and then 32 changes to the lowest. Some were set aside, as it bonded to a spectator (3 starts); a spectator broke up (1 start). Another learned potential relaxed the lowest again. DFT relaxed 4 of the proposed structures.", "reaction": "CH4(g) → CH* + 1.5 H2(g)", "its_energy_eV": {"covered": {"rev-vdW-DF2": 0.76, "r²SCAN+rVV10": 0.83, "optB88-vdW": 0.72, "RPBE": 1.03, "range": "0.31 eV, 37% of their mean size (0.11 eV without RPBE)", "signs": "agree"}, "clean": {"rev-vdW-DF2": 0.59, "r²SCAN+rVV10": 0.6, "optB88-vdW": 0.66, "RPBE": 1.02}}, "rise_from_the_clean_face_eV": {"rev-vdW-DF2": 0.17, "r²SCAN+rVV10": 0.23, "optB88-vdW": 0.06, "RPBE": 0.02, "range": "0.21 eV, 175% of their mean size (0.17 eV without RPBE)", "signs": "too near zero to tell"}, "in_rev-vdW-DF2": {"bonded": "C to 3 Rh", "bonded_on_the_clean_face": "C to 3 Rh", "bonds_to_the_slab_Å": {"C1–Rh(s)": [1.97, 1.97, 1.98]}, "own_bonds_Å": {"C1–H2": 1.1}, "bader_charge_e": -0.28, "bader_charges_e": {"C1": -0.35, "H2": 0.08}, "work_function_eV": {"the_layer_alone": 4.79, "with_it": 4.6}, "wavenumbers_cm-1": "409 420 606 697 734 2962", "to_the_nearest_spectators_Å": ["C1–C(l) 3.34", "C1–C(l) 4.64", "C1–C(l) 5.19"], "structure_Å": "C1 0.00 0.00 1.20; H2 -0.06 0.04 2.30; Rh(s) 1.42 -0.82 0.09; Rh(s) 0.04 1.53 -0.03; Rh(s) -1.31 -0.80 -0.03; C(l) 2.88 -1.65 1.53; C(l) -4.02 2.31 1.13; C(l) 1.31 5.00 1.63"}, "run_times": ["a search for a fragment's layers with the learned potential PET-MAD (97 atoms): 1,938 s on 16 vCPUs (AMD EPYC).", "anneals by molecular dynamics, and relaxations with a learned potential, and not DFT (73 atoms): 109 s on one shared H100.", "relaxations with a learned potential, and not DFT, 2 runs (73 to 75 atoms): 1 s each on one shared H100.", "rev-vdW-DF2 relaxation of a slab in our DFT code, 9 runs (73 to 75 atoms): 52 to 272 s each on 16 vCPUs (AMD EPYC, Intel Xeon).", "rev-vdW-DF2 single point on a slab in our DFT code, with a search for lower electronic states, 4 runs (73 to 75 atoms): 65 to 430 s each on 16 vCPUs (AMD EPYC, Intel Xeon).", "a search for a fragment's poses with the learned potential PET-MAD (66 atoms): 58 s on 16 vCPUs (AMD EPYC).", "a search for a fragment's poses among spectators with the learned potential PET-MAD (75 atoms): 239 s on 16 vCPUs (Intel Xeon).", "r²SCAN+rVV10 single point on a slab in our DFT code, with a search for lower electronic states, 2 runs (73 to 75 atoms): 141 to 150 s each on 16 vCPUs (AMD EPYC).", "optB88-vdW single point on a slab in our DFT code, with a search for lower electronic states, 2 runs (73 to 75 atoms): 70 to 165 s each on 16 vCPUs (Intel Xeon).", "RPBE single point on a slab in our DFT code, with a search for lower electronic states, 2 runs (73 to 75 atoms): 92 to 113 s each on 16 vCPUs (Intel Xeon).", "rev-vdW-DF2 force constants of an adsorbate by finite differences in our DFT code (75 atoms): 152 s on 16 vCPUs (AMD EPYC)."]}